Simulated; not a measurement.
{"formula": "NiRh4Zn2Sn", "space_group": "P4/mmm", "property": "Mössbauer parameters", "of": {"nucleus": "119Sn"}, "method": {"name": "r²SCAN", "program": "dft", "known_error": "In our tests its isomer shifts missed 27 measured ones by 0.12 mm/s on average, and its splittings were typically a quarter off, and too large for tin(II)."}, "notes": ["The parameters are for atoms at rest. Velocities are for the γ ray of 23.87 keV. The splitting has the sign of eQVzz, for the excited level's tabulated quadrupole moment Q of −132 mb (Stone, IAEA, INDC(NDS)-0833, 2021).", "The hyperfine field rests on the calculated magnetic order, leaves out its orbital and dipolar parts, and isn't given as a value. At Sb in Pd₂MnSb it was 15% too large (Phys. Rev. C 13, OSTI 7362589).", "The isomer shift is against CaSnO₃ or SnO₂, from the density at the nucleus by a straight line that is fitted to the measured shifts of 27 sites. How well it ranks similar crystals hasn't been tested.", "Spin–orbit coupling is left out, which can move the gradients at and beside Sn. In our tests it moved some heavy elements' by next to nothing, and Bi's in Bi₂Se₃ by over half.", "The gradients are those of the magnetic state, whose order, uneven filling of the orbitals or slight distortion can give a site a gradient or an asymmetry that the structure's symmetry forbids.", "The remaining notes are on the crystal's structure and ground state.", "r²SCAN can give a metal moments that are too large, or that the real one lacks, and can choose the wrong order."], "values": {"sites": {"Sn": {"isomer_shift_mm_per_s": 1.27, "quadrupole_splitting_mm_per_s": -0.05, "Vzz_1e21_V_per_m2": 0.59, "asymmetry": 0, "Vzz_axis": "along c", "contact_hyperfine_field_T": null}}}, "structure": {"cell": {"a": 4.287, "c": 6.048}, "sites": [["Ni", "1a", 0, 0, 0], ["Rh", "4i", 0, 0.5, 0.2403], ["Zn", "1b", 0, 0, 0.5], ["Zn", "1c", 0.5, 0.5, 0], ["Sn", "1d", 0.5, 0.5, 0.5]], "relaxed_in": "r²SCAN", "starting_structure": "a calculated one from the Open Quantum Materials Database"}, "ground_state": {"method": "r²SCAN", "program": "dft", "energy_above_hull_meV_per_atom": 42, "magnetic_order": "ferromagnetic"}, "notes_on_the_results": {"notes": ["At Sn the calculation gives a contact hyperfine field of +0.9 T, counted as positive along the crystal's net spin moment.", "By Löwdin's projections, Sn's valence shell holds 1.34 s and 2.94 p electrons, of which the p orbital along the axis of Vzz holds 0.96 electrons, and the two across it 0.99 each on average. These counts move charge from anions to cations, so they compare only between sites with like neighbours, and to about 0.03 electron. In our tests an imbalance of under 0.2 electron followed the gradient poorly. In a few test crystals an s electron was worth about +3.6 mm/s of shift, and a p electron −0.4."]}, "run_times": {"this_property": ["r²SCAN single point with electric field gradients, 2 runs (8 atoms, spin-polarised): 39 s (1,694 k-points) and 66 s (3,528 k-points) on 16 vCPUs (AMD EPYC).", "r²SCAN single point (8 atoms, 784 k-points, spin-polarised): 83 s on 4 vCPUs (AMD EPYC).", "Together these used 34 vCPU-minutes."]}}